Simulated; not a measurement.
{"formula": "La2Be2O5", "space_group": "C2/c", "property": "infrared spectrum", "method": {"name": "r²SCAN, from the harmonic vibrations at Γ and the Born charges", "program": "dft", "known_error": "In our tests of r²SCAN on 200 measured infrared and Raman lines of 41 crystals, half of the frequencies were within 1.6% and nine in ten within 7%, soft ones worst, but no intensity was compared with a measurement."}, "notes": ["By symmetry, the optical modes are 10Ag + 11Bg, seen in Raman spectra alone; and 15Au + 15Bu, seen in infrared spectra alone.", "Only a few kinds of bond are examined in naming a mode's motion, so it may also stretch others.", "The lines are at their harmonic, transverse frequencies. Stability away from Γ wasn't calculated. Intensities are areas, averaged over directions and for a mole of the formula as it's written. A relative one has the largest as 100, and is null where symmetry forbids the line. Brackets give the direction of the field that is absorbed. Only the main shares of the kinetic energy are given.", "The remaining notes are on the crystal's structure and ground state.", "The gap in r²SCAN is typically 20 to 30% too narrow, by our tests."], "caution": "Some of these results are doubtful; see the notes after them.", "structure": {"cell": {"a": 7.533, "b": 7.35, "c": 7.432, "beta": 91.55}, "sites": [["La", "8f", 0.2369, 0.4646, 0.6957], ["Be", "8f", 0.0306, 0.2175, 0.9696], ["O", "4a", 0, 0, 0], ["O", "4c", 0.25, 0.25, 0], ["O", "4e", 0, 0.7492, 0.25], ["O", "8f", 0.0982, 0.3434, 0.4167]], "relaxed_in": "r²SCAN", "starting_structure": "a calculated one from the Materials Project"}, "values": {"infrared_active_lines": 30, "strongest_line_cm-1": 607, "its_intensity_km_per_mol": 1073, "total_intensity_km_per_mol": 8345, "highest_polar_longitudinal_frequency_cm-1": 909, "lines": [{"frequency_cm-1": 56, "symmetry": "Bu (⊥ b)", "relative_intensity": 25, "raman_active": false, "kinetic_energy": "O 86%"}, {"frequency_cm-1": 66, "symmetry": "Au (∥ b)", "relative_intensity": 6, "raman_active": false, "kinetic_energy": "O 71%, La 26%"}, {"frequency_cm-1": 87, "symmetry": "Bg", "relative_intensity": null, "raman_active": true, "kinetic_energy": "La 99%"}, {"frequency_cm-1": 87, "symmetry": "Ag", "relative_intensity": null, "raman_active": true, "kinetic_energy": "La 99%"}, {"frequency_cm-1": 92, "symmetry": "Ag", "relative_intensity": null, "raman_active": true, "kinetic_energy": "La 99%"}, {"frequency_cm-1": 106, "symmetry": "Au (∥ b)", "relative_intensity": 28, "raman_active": false, "kinetic_energy": "La 59%, O 39%"}, {"frequency_cm-1": 124, "symmetry": "Bu (⊥ b)", "relative_intensity": 6, "raman_active": false, "kinetic_energy": "La 72%, O 28%"}, {"frequency_cm-1": 153, "symmetry": "Bg", "relative_intensity": null, "raman_active": true, "kinetic_energy": "La 96%"}, {"frequency_cm-1": 156, "symmetry": "Ag", "relative_intensity": null, "raman_active": true, "kinetic_energy": "La 96%"}, {"frequency_cm-1": 160, "symmetry": "Au (∥ b)", "relative_intensity": 0, "raman_active": false, "kinetic_energy": "La 85%"}, {"frequency_cm-1": 164, "symmetry": "Bu (⊥ b)", "relative_intensity": 60, "raman_active": false, "kinetic_energy": "O 67%, La 26%"}, {"frequency_cm-1": 200, "symmetry": "Bu (⊥ b)", "relative_intensity": 19, "raman_active": false, "kinetic_energy": "O 77%, La 20%"}, {"frequency_cm-1": 201, "symmetry": "Au (∥ b)", "relative_intensity": 15, "raman_active": false, "kinetic_energy": "O 65%, La 34%"}, {"frequency_cm-1": 215, "symmetry": "Bg", "relative_intensity": null, "raman_active": true, "kinetic_energy": "La 98%"}, {"frequency_cm-1": 226, "symmetry": "Bu (⊥ b)", "relative_intensity": 11, "raman_active": false, "kinetic_energy": "O 94%"}, {"frequency_cm-1": 249, "symmetry": "Au (∥ b)", "relative_intensity": 28, "raman_active": false, "kinetic_energy": "O 83%"}, {"frequency_cm-1": 269, "symmetry": "Bg", "relative_intensity": null, "raman_active": true, "kinetic_energy": "O 96%"}, {"frequency_cm-1": 276, "symmetry": "Bu (⊥ b)", "relative_intensity": 98, "raman_active": false, "kinetic_energy": "O 73%, La 20%"}, {"frequency_cm-1": 282, "symmetry": "Au (∥ b)", "relative_intensity": 30, "raman_active": false, "kinetic_energy": "O 87%"}, {"frequency_cm-1": 327, "symmetry": "Bg", "relative_intensity": null, "raman_active": true, "kinetic_energy": "O 94%"}, {"frequency_cm-1": 329, "symmetry": "Ag", "relative_intensity": null, "raman_active": true, "kinetic_energy": "O 96%"}, {"frequency_cm-1": 339, "symmetry": "Bu (⊥ b)", "relative_intensity": 5, "raman_active": false, "kinetic_energy": "O 95%"}, {"frequency_cm-1": 355, "symmetry": "Au (∥ b)", "relative_intensity": 0, "raman_active": false, "kinetic_energy": "O 88%"}, {"frequency_cm-1": 360, "symmetry": "Bg", "relative_intensity": null, "raman_active": true, "kinetic_energy": "O 91%"}, {"frequency_cm-1": 371, "symmetry": "Ag", "relative_intensity": null, "raman_active": true, "kinetic_energy": "O 91%"}, {"frequency_cm-1": 381, "symmetry": "Au (∥ b)", "relative_intensity": 0, "raman_active": false, "kinetic_energy": "O 94%"}, {"frequency_cm-1": 400, "symmetry": "Ag", "relative_intensity": null, "raman_active": true, "kinetic_energy": "O 95%"}, {"frequency_cm-1": 427, "symmetry": "Bu (⊥ b)", "relative_intensity": 2, "raman_active": false, "kinetic_energy": "O 93%"}, {"frequency_cm-1": 440, "symmetry": "Au (∥ b)", "relative_intensity": 0, "raman_active": false, "kinetic_energy": "O 83%, Be 17%"}, {"frequency_cm-1": 458, "symmetry": "Bg", "relative_intensity": null, "raman_active": true, "kinetic_energy": "O 78%, Be 21%"}, {"frequency_cm-1": 491, "symmetry": "Ag", "relative_intensity": null, "raman_active": true, "kinetic_energy": "O 87%"}, {"frequency_cm-1": 503, "symmetry": "Bu (⊥ b)", "relative_intensity": 14, "raman_active": false, "kinetic_energy": "O 85%"}, {"frequency_cm-1": 512, "symmetry": "Au (∥ b)", "relative_intensity": 13, "raman_active": false, "kinetic_energy": "O 75%, Be 25%"}, {"frequency_cm-1": 526, "symmetry": "Au (∥ b)", "relative_intensity": 0, "raman_active": false, "kinetic_energy": "O 96%"}, {"frequency_cm-1": 528, "symmetry": "Bu (⊥ b)", "relative_intensity": 11, "raman_active": false, "kinetic_energy": "O 76%, Be 24%"}, {"frequency_cm-1": 567, "symmetry": "Bu (⊥ b)", "relative_intensity": 10, "raman_active": false, "kinetic_energy": "O 88%"}, {"frequency_cm-1": 589, "symmetry": "Bg", "relative_intensity": null, "raman_active": true, "kinetic_energy": "O 57%, Be 42%"}, {"frequency_cm-1": 607, "symmetry": "Bu (⊥ b)", "relative_intensity": 100, "raman_active": false, "kinetic_energy": "Be 61%, O 39%", "motion": "stretches Be–O"}, {"frequency_cm-1": 637, "symmetry": "Au (∥ b)", "relative_intensity": 53, "raman_active": false, "kinetic_energy": "O 57%, Be 43%", "motion": "stretches Be–O"}, {"frequency_cm-1": 642, "symmetry": "Au (∥ b)", "relative_intensity": 0, "raman_active": false, "kinetic_energy": "Be 58%, O 42%", "motion": "stretches Be–O"}, {"frequency_cm-1": 672, "symmetry": "Ag", "relative_intensity": null, "raman_active": true, "kinetic_energy": "Be 92%", "motion": "stretches Be–O"}, {"frequency_cm-1": 686, "symmetry": "Bu (⊥ b)", "relative_intensity": 57, "raman_active": false, "kinetic_energy": "Be 57%, O 43%", "motion": "stretches Be–O"}, {"frequency_cm-1": 697, "symmetry": "Bg", "relative_intensity": null, "raman_active": true, "kinetic_energy": "Be 83%, O 16%", "motion": "stretches Be–O"}, {"frequency_cm-1": 730, "symmetry": "Ag", "relative_intensity": null, "raman_active": true, "kinetic_energy": "Be 93%", "motion": "stretches Be–O"}, {"frequency_cm-1": 730, "symmetry": "Bg", "relative_intensity": null, "raman_active": true, "kinetic_energy": "Be 51%, O 48%", "motion": "stretches Be–O"}, {"frequency_cm-1": 740, "symmetry": "Bu (⊥ b)", "relative_intensity": 63, "raman_active": false, "kinetic_energy": "O 69%, Be 31%", "motion": "stretches Be–O"}, {"frequency_cm-1": 806, "symmetry": "Au (∥ b)", "relative_intensity": 74, "raman_active": false, "kinetic_energy": "Be 51%, O 49%", "motion": "stretches Be–O"}, {"frequency_cm-1": 813, "symmetry": "Bu (⊥ b)", "relative_intensity": 36, "raman_active": false, "kinetic_energy": "Be 55%, O 45%", "motion": "stretches Be–O"}, {"frequency_cm-1": 829, "symmetry": "Bg", "relative_intensity": null, "raman_active": true, "kinetic_energy": "Be 84%", "motion": "stretches Be–O"}, {"frequency_cm-1": 830, "symmetry": "Au (∥ b)", "relative_intensity": 12, "raman_active": false, "kinetic_energy": "Be 64%, O 35%", "motion": "stretches Be–O"}, {"frequency_cm-1": 831, "symmetry": "Ag", "relative_intensity": null, "raman_active": true, "kinetic_energy": "Be 86%", "motion": "stretches Be–O"}]}, "ground_state": {"method": "r²SCAN", "program": "dft", "energy_above_hull_meV_per_atom": 10, "magnetic_order": "none"}, "notes_on_the_results": {"notes": ["The second strongest line, at 276 cm⁻¹, is 98% as strong as the strongest, so a small error could make them change places.", "The Born charges, as means over directions and each element's atoms, are 4.19 for La, 1.83 for Be and −2.41 for O. A line's dipole needn't follow from the mean Born charges, since their principal values run from −2.94 to −1.81 for O."]}, "run_times": {"this_property": ["r²SCAN DFPT Γ-point phonons, permittivity and Born charges with their ground state (18 atoms, 45 k-points, further k-points of its own for the field's response): 27 s on 16 vCPUs (AMD EPYC)."]}}